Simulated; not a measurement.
{"material": "β-Al₀.₅Ga₁.₅O₃/β-Al₀.₇₅In₀.₂₅GaO₃ on β-Al₀.₅Ga₁.₅O₃(001)", "family": "junctions of β-Ga₂O₃'s alloys", "design": {"substrate": "beta-Al0.5Ga1.5O3", "face": "001", "first": "beta-Al0.5Ga1.5O3", "second": "beta-Al0.75In0.25GaO3"}, "junction": "β-Al₀.₅Ga₁.₅O₃/β-Al₀.₇₅In₀.₂₅GaO₃ on β-Al₀.₅Ga₁.₅O₃(001)", "structure": "β-gallia", "substrate": "β-Al₀.₅Ga₁.₅O₃", "face": "(001)", "method": {"program": "dft", "version": "0.2.0 for most permittivities and relaxations of superlattices", "settings": "PAW at 520 eV. Each layer is relaxed in r²SCAN as a strained bulk crystal. Its band edges are those of a dielectric-dependent hybrid, which is PBE0 with its share of exact exchange set once to the inverse of the layer's electronic permittivity in r²SCAN. r²SCAN adds the shifts from a finer k-mesh and from spin–orbit coupling. The potentials at the atoms of an r²SCAN superlattice line up the two layers, whose middles are held while the interfaces relax, and the barriers are the mean of its two interfaces'."}, "check_against_measurements": {"summary": "The barrier for electrons was compared with 10 measured junctions of β-(Al,Ga)₂O₃ on β-Ga₂O₃ (Bhuiyan et al., 2020, 2021 and 2023; Wakabayashi et al., 2018), each a valence offset from photoemission plus measured gaps, with up to 52% Al, which was rounded to eighths. Its mean error was 0.07 eV in a value and 0.12 eV in a change between two junctions, but nine of the ten come from one laboratory and are uncertain by 0.15 to 0.2 eV, and four are on (100), which isn't offered here since its calculated value depends by up to 0.2 eV on where the alloy's cell is cut. The barrier for holes, on which the type of alignment rests, failed its check, and the face's effect, alloys with In or more Al, other substrates and the gaps are unchecked.", "properties": {"barrier for electrons": {"bar": "met", "least_change_taken_as_resolved": "0.2 eV"}}, "failed": {"barrier for holes": "an error in a change of 0.133 eV, against a bar of 0.06 and 0.125 for predicting no change"}}, "warnings": "An alloy is one small ordered cell, the interfaces are undoped, and the atoms don't vibrate. Whether a layer could be grown, or would relax its strain, separate or take another structure, is untested.", "definitions": "The barrier for electrons is the second layer's conduction edge less the first's, and that for holes is the first's valence edge less the second's. Of the four methods, the last is the result, and the only one that the check against measurements speaks of. The substrate only sets the lattice in the plane. Strain is positive under tension, against a lattice that in an alloy is interpolated linearly between calculated ones.", "barriers_from_the_first_layer_into_the_second_eV": {"r²SCAN": {"electrons": 0.025, "holes": -0.015}, "HSE06": {"electrons": -0.004, "holes": -0.011}, "dielectric-dependent hybrid": {"electrons": 0.013, "holes": 0.022}, "that hybrid with spin–orbit coupling": {"electrons": 0.013, "holes": 0.022}}, "calculated_alignment": "between straddling and staggered, as one barrier is under 0.1 eV", "layers": [{"material": "β-Al₀.₅Ga₁.₅O₃", "is_an_ordered_model_of_an_alloy": true, "strains_along_the_cell_vectors_in_the_plane_percent": [0.0, 0.0], "principal_strains_in_the_plane_percent": [0.0, 0.0], "strain_along_the_growth_percent": -0.04, "mean_bonds_A": {"Al–O": 1.941, "Ga–O": 1.989, "Ga–O in tetrahedra": 1.843}, "electronic_permittivity_r2scan": 3.56, "share_of_exact_exchange": 0.281, "orbitals_of_the_edges_r2scan": {"valence": {"O 2p": 0.984, "Ga 3d": 0.011}, "conduction": {"O 2s": 0.307, "O 2p": 0.046, "Al 3s": 0.075, "Ga 4s": 0.56, "Ga 4p": 0.012}}, "gap_eV": {"r²SCAN": 3.371, "HSE06": 4.501, "dielectric-dependent hybrid": 5.546, "that hybrid with spin–orbit coupling": 5.547}, "structure_before_relaxing_A": {"symbols": ["O", "O", "O", "O", "O", "O", "O", "O", "O", "O", "O", "O", "Al", "Ga", "Al", "Ga", "Ga", "Ga", "Ga", "Ga"], "cell": [[12.142, 0.0, 0.0], [0.0, 3.007, 0.0], [-1.381025, 0.0, 5.593022]], "positions": [[1.851517, 0.0, 0.615232], [7.922517, 1.5035, 0.615232], [5.667508, 0.0, 1.437407], [11.738508, 1.5035, 1.437407], [9.437926, 0.0, 2.44415], [3.366926, 1.5035, 2.44415], [1.323049, 0.0, 3.148871], [7.394049, 1.5035, 3.148871], [5.093466, 0.0, 4.155615], [-0.977534, 1.5035, 4.155615], [8.909457, 0.0, 4.977789], [2.838457, 1.5035, 4.977789], [7.580078, 0.0, 1.756209], [1.509078, 1.5035, 1.756209], [3.180897, 0.0, 3.836813], [9.251897, 1.5035, 3.836813], [10.76611, 0.0, 1.146569], [4.69511, 1.5035, 1.146569], [-0.005135, 0.0, 4.446452], [6.065865, 1.5035, 4.446452]]}, "structure_after_relaxing_A": {"symbols": ["O", "O", "O", "O", "O", "O", "O", "O", "O", "O", "O", "O", "Al", "Ga", "Al", "Ga", "Ga", "Ga", "Ga", "Ga"], "cell": [[12.142, 0.0, 0.0], [0.0, 3.007, 0.0], [-1.398956, 0.0, 5.590977]], "positions": [[1.877135, 0.0, 0.618716], [7.864359, 1.5035, 0.645407], [5.711244, -0.0, 1.439078], [11.747509, 1.5035, 1.44477], [9.363548, 0.0, 2.403462], [3.390356, 1.5035, 2.484016], [1.379497, -0.0, 3.187515], [7.352688, 1.5035, 3.106961], [5.0318, 0.0, 4.151899], [-1.004464, 1.5035, 4.146208], [8.865909, -0.0, 4.972262], [2.878685, 1.5035, 4.94557], [7.536525, -0.0, 1.753501], [1.518086, 1.5035, 1.78047], [3.20652, 0.0, 3.837476], [9.224958, 1.5035, 3.810507], [10.737857, 0.0, 1.147074], [4.699772, 1.5035, 1.14132], [0.005188, -0.0, 4.443904], [6.043272, 1.5035, 4.449657]]}}, {"material": "β-Al₀.₇₅In₀.₂₅GaO₃", "is_an_ordered_model_of_an_alloy": true, "strains_along_the_cell_vectors_in_the_plane_percent": [-1.03, -0.99], "principal_strains_in_the_plane_percent": [-1.03, -0.99], "strain_along_the_growth_percent": 0.81, "mean_bonds_A": {"In–O": 2.128, "Al–O": 1.942, "Ga–O in tetrahedra": 1.843}, "electronic_permittivity_r2scan": 3.49, "share_of_exact_exchange": 0.286, "orbitals_of_the_edges_r2scan": {"valence": {"O 2p": 0.978, "Ga 4p": 0.006}, "conduction": {"O 2s": 0.294, "O 2p": 0.074, "In 5s": 0.155, "Al 3s": 0.12, "Ga 4s": 0.34, "Ga 4p": 0.011}}, "gap_eV": {"r²SCAN": 3.38, "HSE06": 4.486, "dielectric-dependent hybrid": 5.582, "that hybrid with spin–orbit coupling": 5.583}, "structure_before_relaxing_A": {"symbols": ["O", "O", "O", "O", "O", "O", "O", "O", "O", "O", "O", "O", "In", "Al", "Al", "Al", "Ga", "Ga", "Ga", "Ga"], "cell": [[12.142, 0.0, 0.0], [0.0, 3.007, 0.0], [-1.351283, 0.0, 5.666388]], "positions": [[1.854789, 0.0, 0.623303], [7.925789, 1.5035, 0.623303], [5.675152, 0.0, 1.456262], [11.746152, 1.5035, 1.456262], [9.450923, 0.0, 2.476212], [3.379923, 1.5035, 2.476212], [1.339794, 0.0, 3.190177], [7.410794, 1.5035, 3.190177], [5.115565, 0.0, 4.210127], [-0.955435, 1.5035, 4.210127], [8.935928, 0.0, 5.043086], [2.864928, 1.5035, 5.043086], [7.589417, 0.0, 1.779246], [1.518417, 1.5035, 1.779246], [3.2013, 0.0, 3.887142], [9.2723, 1.5035, 3.887142], [10.772207, 0.0, 1.16161], [4.701207, 1.5035, 1.16161], [0.01851, 0.0, 4.504779], [6.08951, 1.5035, 4.504779]]}, "structure_after_relaxing_A": {"symbols": ["O", "O", "O", "O", "O", "O", "O", "O", "O", "O", "O", "O", "In", "Al", "Al", "Al", "Ga", "Ga", "Ga", "Ga"], "cell": [[12.142, 0.0, 0.0], [0.0, 3.007, 0.0], [-1.363501, 0.0, 5.677938]], "positions": [[1.873664, -0.0, 0.693794], [8.009755, 1.5035, 0.464201], [5.485723, 0.0, 1.352327], [11.84129, 1.5035, 1.49597], [9.586375, -0.0, 2.614774], [3.283646, 1.5035, 2.478439], [1.338245, 0.0, 3.176304], [7.486839, 1.5035, 3.361068], [4.987463, 0.0, 4.129332], [-0.929948, 1.5035, 4.280907], [9.084506, -0.0, 5.087716], [2.803371, 1.5035, 4.921249], [7.549215, -0.0, 1.810791], [1.492908, 1.5035, 1.828743], [3.141718, 0.0, 3.809178], [9.376086, 1.5035, 3.984976], [10.828344, -0.0, 1.209874], [4.482209, 1.5035, 1.046178], [0.07098, -0.0, 4.572444], [5.992599, 1.5035, 4.461119]]}}], "superlattice": {"thicknesses_A": {"β-Al₀.₅Ga₁.₅O₃": 14.0, "β-Al₀.₇₅In₀.₂₅GaO₃": 14.2}, "atoms_held": [1, 4, 7, 10, 13, 16, 19, 21, 23, 25, 26, 28, 31, 34, 37, 39, 41, 44, 46, 48, 51, 53, 54, 56, 58, 60, 63, 66, 69, 72, 75, 78, 80, 82, 85, 88, 91, 93, 95, 98], "structure_before_relaxing_A": {"symbols": ["O", "O", "O", "O", "O", "O", "O", "O", "O", "O", "O", "O", "O", "O", "O", "O", "O", "O", "O", "O", "O", "O", "O", "O", "O", "O", "O", "O", "O", "O", "Al", "Al", "Al", "Ga", "Ga", "Ga", "Al", "Al", "Ga", "Ga", "Ga", "Ga", "Ga", "Ga", "Ga", "Ga", "Ga", "Ga", "Ga", "Ga", "O", "O", "O", "O", "O", "O", "O", "O", "O", "O", "O", "O", "O", "O", "O", "O", "O", "O", "O", "O", "O", "O", "O", "O", "O", "O", "O", "O", "O", "O", "In", "In", "Al", "Al", "Al", "Al", "Al", "Al", "Al", "Al", "Ga", "Ga", "Ga", "Ga", "Ga", "Ga", "Ga", "Ga", "Ga", "Ga"], "cell": [[12.142, 0.0, 0.0], [0.0, 3.007, 0.0], [5.235857, 0.0, 28.172288]], "positions": [[1.877135, 0.0, 0.618716], [12.620179, 0.0, 6.209693], [11.221223, 0.0, 11.80067], [7.864359, 1.5035, 0.645407], [6.465403, 1.5035, 6.236384], [5.066447, 1.5035, 11.827361], [5.711244, 0.0, 1.439078], [4.312288, 0.0, 7.030055], [2.913332, 0.0, 12.621032], [11.747509, 1.5035, 1.44477], [10.348553, 1.5035, 7.035747], [8.949597, 1.5035, 12.626724], [9.363548, 0.0, 2.403462], [7.964592, 0.0, 7.994439], [6.565636, 0.0, 13.585416], [3.390356, 1.5035, 2.484016], [1.9914, 1.5035, 8.074993], [12.734444, 1.5035, 13.66597], [1.379497, 0.0, 3.187515], [12.122541, 0.0, 8.778492], [7.352688, 1.5035, 3.106961], [5.953732, 1.5035, 8.697938], [5.0318, 0.0, 4.151899], [3.632844, 0.0, 9.742876], [11.137536, 1.5035, 4.146208], [9.73858, 1.5035, 9.737185], [8.865909, 0.0, 4.972262], [7.466953, 0.0, 10.563239], [2.878685, 1.5035, 4.94557], [13.621729, 1.5035, 10.536547], [7.536525, 0.0, 1.753501], [6.137569, 0.0, 7.344478], [4.738613, 0.0, 12.935455], [1.518086, 1.5035, 1.78047], [12.26113, 1.5035, 7.371447], [10.862174, 1.5035, 12.962424], [3.20652, 0.0, 3.837476], [1.807564, 0.0, 9.428453], [9.224958, 1.5035, 3.810507], [7.826002, 1.5035, 9.401484], [10.737857, 0.0, 1.147074], [9.338901, 0.0, 6.738051], [7.939945, 0.0, 12.329028], [4.699772, 1.5035, 1.14132], [3.300816, 1.5035, 6.732297], [14.04386, 1.5035, 12.323274], [12.147188, 0.0, 4.443904], [10.748232, 0.0, 10.034881], [6.043272, 1.5035, 4.449657], [4.644316, 1.5035, 10.040634], [9.836524, 0.0, 17.510205], [8.473023, 0.0, 23.188143], [3.830615, 1.5035, 17.280612], [14.609114, 1.5035, 22.95855], [13.448583, 0.0, 18.168738], [12.085082, 0.0, 23.846676], [7.66215, 1.5035, 18.312381], [6.298649, 1.5035, 23.990319], [5.407235, 0.0, 19.431185], [16.185734, 0.0, 25.109123], [11.246506, 1.5035, 19.29485], [9.883005, 1.5035, 24.972788], [10.664606, 0.0, 14.314777], [9.301105, 0.0, 19.992715], [7.937604, 0.0, 25.670653], [4.6712, 1.5035, 14.499541], [15.449699, 1.5035, 20.177479], [14.086198, 1.5035, 25.855417], [14.313824, 0.0, 15.267805], [12.950323, 0.0, 20.945743], [11.586822, 0.0, 26.623681], [8.396413, 1.5035, 15.41938], [7.032912, 1.5035, 21.097318], [5.669411, 1.5035, 26.775256], [6.268867, 0.0, 16.226189], [4.905366, 0.0, 21.904127], [15.683865, 0.0, 27.582065], [12.129732, 1.5035, 16.059722], [10.766231, 1.5035, 21.73766], [9.40273, 1.5035, 27.415598], [15.512075, 0.0, 18.627202], [14.148574, 0.0, 24.30514], [9.455768, 1.5035, 18.645154], [8.092267, 1.5035, 24.323092], [12.468079, 0.0, 14.947651], [11.104578, 0.0, 20.625589], [9.741077, 0.0, 26.303527], [6.560447, 1.5035, 15.123449], [5.196946, 1.5035, 20.801387], [15.975445, 1.5035, 26.479325], [6.649204, 0.0, 18.026285], [5.285703, 0.0, 23.704223], [12.445069, 1.5035, 17.862589], [11.081568, 1.5035, 23.540527], [9.397341, 0.0, 15.710917], [8.03384, 0.0, 21.388855], [6.670339, 0.0, 27.066793], [3.17696, 1.5035, 15.599592], [13.955459, 1.5035, 21.27753], [12.591958, 1.5035, 26.955468]]}, "structure_after_relaxing_A": {"symbols": ["O", "O", "O", "O", "O", "O", "O", "O", "O", "O", "O", "O", "O", "O", "O", "O", "O", "O", "O", "O", "O", "O", "O", "O", "O", "O", "O", "O", "O", "O", "Al", "Al", "Al", "Ga", "Ga", "Ga", "Al", "Al", "Ga", "Ga", "Ga", "Ga", "Ga", "Ga", "Ga", "Ga", "Ga", "Ga", "Ga", "Ga", "O", "O", "O", "O", "O", "O", "O", "O", "O", "O", "O", "O", "O", "O", "O", "O", "O", "O", "O", "O", "O", "O", "O", "O", "O", "O", "O", "O", "O", "O", "In", "In", "Al", "Al", "Al", "Al", "Al", "Al", "Al", "Al", "Ga", "Ga", "Ga", "Ga", "Ga", "Ga", "Ga", "Ga", "Ga", "Ga"], "cell": [[12.142, 0.0, 0.0], [0.0, 3.007, 0.0], [5.235857, 0.0, 28.172288]], "positions": [[1.892485, -0.0, 0.603766], [12.620179, 0.0, 6.209693], [11.20637, -0.0, 11.806553], [7.840094, 1.5035, 0.649418], [6.465403, 1.5035, 6.236384], [5.10746, 1.5035, 11.850229], [5.696427, -0.0, 1.396616], [4.312288, 0.0, 7.030055], [2.957402, 0.0, 12.658645], [11.753173, 1.5035, 1.472148], [10.348553, 1.5035, 7.035747], [8.930897, 1.5035, 12.624263], [9.35976, -0.0, 2.391525], [7.964592, 0.0, 7.994439], [6.606173, 0.0, 13.684168], [3.39169, 1.5035, 2.473139], [1.9914, 1.5035, 8.074993], [12.733856, 1.5035, 13.647364], [1.38223, -0.0, 3.186095], [12.122541, 0.0, 8.778492], [7.346238, 1.5035, 3.102328], [5.953732, 1.5035, 8.697938], [5.034245, -0.0, 4.140989], [3.632844, 0.0, 9.742876], [11.134663, 1.5035, 4.153507], [9.73858, 1.5035, 9.737185], [8.865909, 0.0, 4.972262], [7.463187, 0.0, 10.572446], [2.878685, 1.5035, 4.94557], [13.638364, 1.5035, 10.547873], [7.521934, 0.0, 1.763644], [6.137569, 0.0, 7.344478], [4.804351, 0.0, 12.980122], [1.520372, 1.5035, 1.769867], [12.26113, 1.5035, 7.371447], [10.831032, 1.5035, 12.967345], [3.204663, -0.0, 3.8336], [1.807564, 0.0, 9.428453], [9.229269, 1.5035, 3.807165], [7.826002, 1.5035, 9.401484], [10.751648, 0.0, 1.140428], [9.338901, 0.0, 6.738051], [7.920228, 0.0, 12.353283], [4.674419, 1.5035, 1.104906], [3.300816, 1.5035, 6.732297], [14.074837, 1.5035, 12.33167], [12.147188, 0.0, 4.443904], [10.74461, 0.0, 10.040545], [6.043272, 1.5035, 4.449657], [4.652432, 1.5035, 10.058272], [9.81121, -0.0, 17.497566], [8.473023, 0.0, 23.188143], [3.867252, 1.5035, 17.274856], [14.609114, 1.5035, 22.95855], [13.448583, 0.0, 18.168738], [12.078606, -0.0, 23.833152], [7.66215, 1.5035, 18.312381], [6.305964, 1.5035, 24.008884], [5.407235, 0.0, 19.431185], [16.167378, -0.0, 25.085221], [11.246506, 1.5035, 19.29485], [9.899354, 1.5035, 24.991345], [10.691638, 0.0, 14.370027], [9.301105, 0.0, 19.992715], [7.967582, 0.0, 25.688088], [4.652887, 1.5035, 14.341407], [15.449699, 1.5035, 20.177479], [14.069486, 1.5035, 25.873265], [14.354171, 0.0, 15.330063], [12.950323, 0.0, 20.945743], [11.644365, 0.0, 26.640508], [8.341923, 1.5035, 15.365635], [7.032912, 1.5035, 21.097318], [5.630833, 1.5035, 26.749921], [6.225785, -0.0, 16.195231], [4.905366, 0.0, 21.904127], [15.623674, -0.0, 27.528263], [12.151489, 1.5035, 16.072304], [10.766231, 1.5035, 21.73766], [9.502526, 1.5035, 27.475069], [15.512075, 0.0, 18.627202], [14.119697, -0.0, 24.309043], [9.455768, 1.5035, 18.645154], [8.113599, 1.5035, 24.329626], [12.522333, 0.0, 14.98301], [11.104578, 0.0, 20.625589], [9.790526, 0.0, 26.346782], [6.480001, 1.5035, 15.071387], [5.196946, 1.5035, 20.801387], [15.943178, 1.5035, 26.433203], [6.637894, -0.0, 18.005647], [5.285703, 0.0, 23.704223], [12.454466, 1.5035, 17.867442], [11.081568, 1.5035, 23.540527], [9.353215, -0.0, 15.70255], [8.03384, 0.0, 21.388855], [6.641771, -0.0, 27.003878], [3.24485, 1.5035, 15.566194], [13.955459, 1.5035, 21.27753], [12.622722, 1.5035, 27.057597]]}}, "run_times": ["r²SCAN relaxation of a strained layer in the DFT code, 2 runs (20 atoms): 17 to 28 s each on 16 vCPUs (AMD EPYC).", "r²SCAN bands and permittivity of a strained layer in the DFT code, 2 runs (20 atoms): 79 to 122 s each on 16 vCPUs (AMD EPYC).", "r²SCAN, HSE06, dielectric-dependent hybrid and spin–orbit levels of a strained layer in the DFT code, 2 runs (20 atoms): 54 to 69 s each on 16 vCPUs (AMD EPYC).", "r²SCAN relaxation of the superlattice (100 atoms): 131 s on 16 vCPUs (AMD EPYC)."]}